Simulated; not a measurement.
{"material": "amorphous Hf₀.₆Si₀.₄O₁.₂₂N₀.₅₂ on 4H-SiC", "family": "amorphous insulators on GaN and silicon carbide", "design": {"channel": "4H-SiC", "host": "Hf", "guest": "Si", "share": 0.4, "nitrogen": 0.3}, "what": "one cell of amorphous Hf₀.₆Si₀.₄O₁.₂₂N₀.₅₂", "formula": "Hf24N20O50Si16", "method": "Quenched from the melt with the learned potential PET-MAD, which also gave the vibrations, and relaxed with its cell in r²SCAN (our DFT code). The gap with vibrations is from one snapshot, so its difference from the gap at rest is noisy. A gap is at Γ. It passes over one filled level for every 20 anions, and up to as many empty ones that are spread over fewer than ten atoms. The optical permittivity is from r²SCAN in VASP.", "check_against_measurements": {"summary": "Barriers for holes were compared with 18 photoemission values from three groups, mostly of simple oxides on GaN. A change of insulator within one group's values was 0.63 eV off, against 1.03 eV for predicting no change, but among the metal oxides alone it was hardly better than predicting no change. Barriers for electrons failed the same check (1.6 eV off, no better than no change), and oxynitrides, the interface's own dipole and the other properties are unchecked.", "properties": {"barrier for holes": {"bar": "missed, with an error in a change of 0.63 eV, where 0.5 was allowed and predicting no change gives 1.03", "least_change_taken_as_resolved": "0.65 eV"}}, "failed": {"barrier for electrons": "an error in a change of 1.63 eV, against a bar of 0.50 and 1.60 for predicting no change"}}, "known_limit": "Against 12 measured cases on GaN and SiC, ten of this method's conduction edges were within about 0.8 eV, as often high as low. MgO's was about 3 eV too low, and that of an oxide of Al and Ti 1.5 eV too high. So a change in the barrier for electrons between insulators was no better than predicting none.", "caveats": ["By our own rule, a cell is partly crystallised if its cations' strongest Bragg peak is over half a perfect crystal's. Glassy ones have 0.15 to 0.4 of it, and some lie between.", "The hybrid's gaps of these glasses can miss those of real films by about 2 eV either way. Silica's is 9.9 eV against a measured 8.9 (Afanas'ev and Stesmans, 2000), and MgO's barriers on GaN are 2.3 eV for holes and 0.1 for electrons, against a measured 1.2 and 2.8 (Supardan and colleagues, 2019)."], "quench_ps": 14.4, "partly_crystallised": false, "density_g_cm3": 6.214, "optical_permittivity_zz": 3.902, "gap_ev": {"r2scan": 3.499, "hse06": 4.366, "dielectric_dependent_pbe0": 5.169, "dielectric_dependent_pbe0_with_vibrations": 4.914}, "cations": {"Hf": {"anions_around": 5.792, "median_bond_angstrom": 2.098}, "Si": {"anions_around": 4.0, "median_bond_angstrom": 1.674}}, "largest_force_left_ev_angstrom": 0.034, "structure_from_learned_potential": {"lattice_angstrom": [[11.57, 0.0, 0.0], [0.0, 11.57, 0.0], [0.0, 0.0, 11.57]], "sites_fractional": [["Hf", 0.4786, 0.2485, 0.9567], ["O", 0.6759, 0.7302, 0.2393], ["O", 0.4735, 0.4355, 0.6019], ["Si", 0.8612, 0.5364, 0.0624], ["N", 0.8301, 0.3867, 0.0996], ["Si", 0.853, 0.2492, 0.5791], ["O", 0.0532, 0.8668, 0.0137], ["O", 0.7114, 0.4949, 0.587], ["Si", 0.0408, 0.0753, 0.5403], ["O", 0.2089, 0.2841, 0.2625], ["O", 0.8977, 0.6161, 0.4881], ["O", 0.5501, 0.0997, 0.9952], ["O", 0.4059, 0.7282, 0.1985], ["Si", 0.0354, 0.8862, 0.8749], ["N", 0.1038, 0.1919, 0.4831], ["Hf", 0.7271, 0.8788, 0.5147], ["O", 0.5417, 0.8199, 0.0449], ["Si", 0.7305, 0.3415, 0.0014], ["O", 0.1587, 0.9599, 0.8538], ["O", 0.598, 0.6134, 0.7675], ["Si", 0.6854, 0.0656, 0.9786], ["O", 0.5352, 0.2236, 0.5367], ["O", 0.8738, 0.8008, 0.1626], ["Si", 0.7941, 0.9089, 0.8061], ["O", 0.4689, 0.3739, 0.3706], ["Hf", 0.5273, 0.7353, 0.3201], ["N", 0.9237, 0.9736, 0.8438], ["Hf", 0.9865, 0.2382, 0.0851], ["O", 0.9283, 0.5885, 0.1773], ["Si", 0.2112, 0.9819, 0.7259], ["N", 0.1982, 0.7333, 0.5094], ["N", 0.9851, 0.2909, 0.2744], ["Si", 0.3845, 0.0324, 0.3], ["Hf", 0.5582, 0.5855, 0.5981], ["Hf", 0.5104, 0.2976, 0.2262], ["N", 0.0929, 0.4031, 0.1099], ["Hf", 0.6164, 0.1193, 0.6928], ["Hf", 0.3342, 0.2476, 0.7068], ["O", 0.8671, 0.604, 0.7178], ["O", 0.8257, 0.8367, 0.3879], ["N", 0.0256, 0.7178, 0.3331], ["O", 0.4839, 0.1398, 0.3128], ["Hf", 0.1512, 0.3038, 0.891], ["N", 0.9816, 0.2439, 0.9041], ["N", 0.7407, 0.6118, 0.0257], ["Si", 0.09, 0.5182, 0.0196], ["Hf", 0.0764, 0.6046, 0.4651], ["O", 0.9446, 0.35, 0.5841], ["O", 0.325, 0.9045, 0.0434], ["O", 0.7285, 0.4134, 0.8828], ["Hf", 0.8792, 0.1434, 0.8119], ["Hf", 0.6499, 0.1478, 0.4047], ["O", 0.5085, 0.2227, 0.7791], ["Hf", 0.8461, 0.9685, 0.2156], ["O", 0.7237, 0.0254, 0.3227], ["N", 0.9783, 0.0781, 0.1712], ["Hf", 0.4269, 0.8947, 0.5625], ["N", 0.1218, 0.4572, 0.3865], ["N", 0.2635, 0.0807, 0.2293], ["N", 0.1652, 0.1769, 0.0431], ["N", 0.0253, 0.9928, 0.4189], ["Si", 0.103, 0.3843, 0.2602], ["Hf", 0.0856, 0.1337, 0.3152], ["O", 0.457, 0.9332, 0.2295], ["O", 0.3299, 0.2946, 0.8796], ["O", 0.3062, 0.0814, 0.7173], ["O", 0.4115, 0.7199, 0.6112], ["O", 0.9245, 0.125, 0.615], ["Hf", 0.1273, 0.8511, 0.3863], ["Hf", 0.842, 0.6754, 0.313], ["N", 0.7101, 0.0354, 0.8309], ["O", 0.7893, 0.2529, 0.4525], ["O", 0.5199, 0.9787, 0.6668], ["O", 0.22, 0.6536, 0.7428], ["O", 0.3189, 0.3005, 0.5366], ["Hf", 0.0501, 0.743, 0.1521], ["O", 0.1045, 0.0001, 0.6402], ["Hf", 0.1186, 0.351, 0.5551], ["Hf", 0.177, 0.9811, 0.085], ["O", 0.7564, 0.7944, 0.8807], ["Hf", 0.054, 0.5981, 0.7825], ["N", 0.3886, 0.2605, 0.1097], ["Hf", 0.8201, 0.36, 0.2892], ["O", 0.0795, 0.5251, 0.6238], ["O", 0.7982, 0.8835, 0.6697], ["N", 0.1677, 0.2933, 0.7187], ["O", 0.1536, 0.4803, 0.8941], ["Si", 0.4251, 0.8434, 0.118], ["O", 0.7751, 0.5127, 0.3283], ["O", 0.5575, 0.8543, 0.4535], ["Si", 0.2607, 0.2095, 0.1503], ["O", 0.6765, 0.2611, 0.2632], ["O", 0.0298, 0.7667, 0.8062], ["O", 0.7071, 0.7054, 0.5635], ["N", 0.1578, 0.8692, 0.2184], ["Si", 0.4519, 0.3378, 0.5046], ["O", 0.282, 0.869, 0.6776], ["N", 0.7441, 0.9733, 0.0716], ["Hf", 0.7398, 0.5877, 0.8492], ["O", 0.6925, 0.0542, 0.5448], ["O", 0.7554, 0.1993, 0.9732], ["Hf", 0.7082, 0.7856, 0.0597], ["O", 0.5232, 0.6118, 0.4263], ["O", 0.7644, 0.2334, 0.6901], ["N", 0.9601, 0.5537, 0.9521], ["Si", 0.2683, 0.7255, 0.6373], ["O", 0.1519, 0.6301, 0.0754], ["O", 0.3493, 0.9784, 0.4275], ["Si", 0.8026, 0.5995, 0.5895], ["O", 0.5952, 0.3417, 0.0546]]}, "structure_after_r2scan": {"lattice_angstrom": [[11.734, 0.176, -0.038], [0.176, 11.608, 0.184], [-0.038, 0.184, 11.41]], "sites_fractional": [["Hf", 0.474, 0.2507, 0.955], ["O", 0.6809, 0.7378, 0.2426], ["O", 0.4848, 0.4444, 0.596], ["Si", 0.8599, 0.5374, 0.0644], ["N", 0.8254, 0.3871, 0.1002], ["Si", 0.849, 0.2485, 0.579], ["O", 0.0579, 0.8695, 0.0135], ["O", 0.7216, 0.4989, 0.5932], ["Si", 0.0342, 0.0695, 0.5389], ["O", 0.2037, 0.2787, 0.2636], ["O", 0.9045, 0.6096, 0.4849], ["O", 0.5533, 0.1058, 0.9973], ["O", 0.4185, 0.7324, 0.1945], ["Si", 0.0399, 0.8866, 0.872], ["N", 0.1039, 0.1829, 0.485], ["Hf", 0.7303, 0.8867, 0.5072], ["O", 0.548, 0.8336, 0.0409], ["Si", 0.7247, 0.3468, 0.0009], ["O", 0.1612, 0.9597, 0.8506], ["O", 0.6082, 0.6289, 0.7638], ["Si", 0.6876, 0.0701, 0.9835], ["O", 0.5349, 0.2283, 0.5355], ["O", 0.877, 0.8014, 0.1604], ["Si", 0.798, 0.9131, 0.8049], ["O", 0.457, 0.3771, 0.3688], ["Hf", 0.5337, 0.7475, 0.3221], ["N", 0.9263, 0.9733, 0.84], ["Hf", 0.9744, 0.2402, 0.0859], ["O", 0.9289, 0.5868, 0.1784], ["Si", 0.2093, 0.9709, 0.7181], ["N", 0.198, 0.7248, 0.5051], ["N", 0.9815, 0.2898, 0.2786], ["Si", 0.3889, 0.0348, 0.3028], ["Hf", 0.568, 0.5892, 0.5964], ["Hf", 0.5029, 0.3054, 0.2244], ["N", 0.0852, 0.4002, 0.1091], ["Hf", 0.6145, 0.1211, 0.6959], ["Hf", 0.3254, 0.2297, 0.7077], ["O", 0.8747, 0.6123, 0.7155], ["O", 0.8336, 0.8367, 0.3844], ["N", 0.0267, 0.7151, 0.3318], ["O", 0.4837, 0.1421, 0.3105], ["Hf", 0.1436, 0.2974, 0.8927], ["N", 0.9771, 0.2425, 0.9038], ["N", 0.7405, 0.6166, 0.0288], ["Si", 0.0839, 0.5154, 0.0172], ["Hf", 0.0813, 0.5968, 0.4637], ["O", 0.9407, 0.3455, 0.5807], ["O", 0.3292, 0.9116, 0.0423], ["O", 0.7275, 0.423, 0.8816], ["Hf", 0.877, 0.1448, 0.8144], ["Hf", 0.645, 0.1514, 0.4049], ["O", 0.5004, 0.223, 0.7766], ["Hf", 0.8491, 0.966, 0.2272], ["O", 0.7239, 0.022, 0.3359], ["N", 0.9685, 0.0827, 0.1754], ["Hf", 0.4315, 0.8994, 0.5761], ["N", 0.1197, 0.4505, 0.3856], ["N", 0.2657, 0.0763, 0.2307], ["N", 0.159, 0.175, 0.0486], ["N", 0.015, 0.9924, 0.4159], ["Si", 0.0972, 0.3794, 0.2603], ["Hf", 0.0834, 0.131, 0.3134], ["O", 0.4611, 0.9341, 0.233], ["O", 0.3184, 0.2687, 0.8815], ["O", 0.306, 0.0628, 0.6935], ["O", 0.415, 0.7182, 0.6076], ["O", 0.9216, 0.1228, 0.6152], ["Hf", 0.1184, 0.8463, 0.3872], ["Hf", 0.8442, 0.6737, 0.3136], ["N", 0.7143, 0.0393, 0.8357], ["O", 0.7844, 0.2516, 0.4521], ["O", 0.5246, 0.9802, 0.6796], ["O", 0.2242, 0.6422, 0.7373], ["O", 0.321, 0.3125, 0.5482], ["Hf", 0.0495, 0.7415, 0.1499], ["O", 0.099, 0.985, 0.6358], ["Hf", 0.1117, 0.3406, 0.5548], ["Hf", 0.1803, 0.9801, 0.0837], ["O", 0.7639, 0.7996, 0.8833], ["Hf", 0.058, 0.5984, 0.778], ["N", 0.3833, 0.2618, 0.1096], ["Hf", 0.8156, 0.3592, 0.2929], ["O", 0.0799, 0.5161, 0.6253], ["O", 0.7956, 0.8868, 0.6677], ["N", 0.1609, 0.2752, 0.7196], ["O", 0.1474, 0.475, 0.8916], ["Si", 0.4332, 0.8507, 0.1156], ["O", 0.7768, 0.5124, 0.3289], ["O", 0.5607, 0.8598, 0.4629], ["Si", 0.2584, 0.2074, 0.1514], ["O", 0.6685, 0.2693, 0.2651], ["O", 0.0402, 0.7676, 0.806], ["O", 0.7176, 0.7089, 0.5507], ["N", 0.155, 0.867, 0.2188], ["Si", 0.4509, 0.3454, 0.5084], ["O", 0.2804, 0.8566, 0.6769], ["N", 0.7454, 0.9767, 0.0814], ["Hf", 0.7475, 0.5965, 0.8494], ["O", 0.6883, 0.0588, 0.5496], ["O", 0.7546, 0.2039, 0.9757], ["Hf", 0.7122, 0.7919, 0.0613], ["O", 0.5327, 0.6174, 0.4229], ["O", 0.7625, 0.2344, 0.6911], ["N", 0.9548, 0.5544, 0.9497], ["Si", 0.2735, 0.7172, 0.6318], ["O", 0.1453, 0.6253, 0.0698], ["O", 0.3612, 0.9841, 0.435], ["Si", 0.81, 0.602, 0.5872], ["O", 0.5892, 0.3455, 0.0488]]}, "run_times": ["r²SCAN and HSE06 on the channel's crystal in our DFT code (8 atoms): 8 s on 16 vCPUs (Intel Xeon).", "melt, quench and vibrations of the glass with PET-MAD, 6 runs (110 atoms): 1,594 to 2,235 s each on 4 vCPUs (AMD EPYC).", "r²SCAN relaxation of the glass in our DFT code, 6 runs (110 atoms): 132 to 493 s each on 16 vCPUs (AMD EPYC, Intel Xeon).", "levels of the glass in our DFT code, once with HSE06 and twice with dielectric-dependent PBE0, 6 runs (110 atoms): 408 to 631 s each on 16 vCPUs (AMD EPYC, Intel Xeon).", "melt and quench of the insulator on the channel with PET-MAD, 10 runs (288 atoms): 636 to 1,786 s each on 16 vCPUs (AMD EPYC, Intel Xeon).", "r²SCAN relaxation of the stack in our DFT code, 10 runs (384 atoms): 231 to 625 s each on 16 vCPUs (AMD EPYC, Intel Xeon)."]}